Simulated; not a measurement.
{"series": "Ions by the loss of Me from MMe3Br, in the gas", "what_changes": "the central atom, M", "about": "These values are gathered from the members' own records, and the series may have further members that aren't given here. A pair of members is compared in the methods that have both. The methods disagree on it if two put it in opposite orders, each by more than any stated margin, and it's otherwise too close to tell if one is within that margin. Signs are counted likewise. A percentage is null where the mean size is within the margin. Agreement between methods doesn't show that they're right.", "quantities": [{"quantity": "the threshold at 0 K of dissociative attachment, with the electron on what is lost, in eV", "methods_and_checks": ["A threshold is the least energy that an electron has to bring for the parts at rest, with no barrier or resonance calculated, and a negative one means that the step gives out energy. Single points in PySCF, in a triple-zeta basis with diffuse functions (quadruple zeta for CCSD(T)), on ωB97X-D3(BJ) structures, with a shared spin–orbit shift and, unless the value is vertical, zero-point energy. A member may never have been made. Each ion has the lowest form that any start reached. Other isomers weren't searched for, and may lie lower. Thresholds of attachment aren't checked against measurements."], "members": [{"member": "e⁻ + SiMe3Br → SiMe2Br + CH3⁻", "ωB97M-V": 3.95, "PBE0-D3(BJ)": 3.85, "r²SCAN-D4": 3.73, "B2GP-PLYP-D3(BJ)": 3.88, "CCSD(T)": 3.87}, {"member": "e⁻ + GeMe3Br → GeMe2Br + CH3⁻", "ωB97M-V": 3.33, "PBE0-D3(BJ)": 3.36, "r²SCAN-D4": 3.23, "B2GP-PLYP-D3(BJ)": 3.39, "CCSD(T)": 3.39}, {"member": "e⁻ + SnMe3Br → SnMe2Br + CH3⁻", "ωB97M-V": 2.88, "PBE0-D3(BJ)": 2.9, "r²SCAN-D4": 2.75, "B2GP-PLYP-D3(BJ)": 2.9, "CCSD(T)": 2.91}], "agreement": {"margin": 0.05, "all methods": {"on_each_member's_sign": {"agree": 3, "disagree": 0}, "on_each_pair's_order": {"agree": 3, "disagree": 0}}, "PBE0-D3(BJ) against ωB97M-V": {"on_each_member's_sign": {"agree": 3, "disagree": 0}, "on_each_pair's_order": {"agree": 3, "disagree": 0}, "mean_difference": -0.0167, "mean_absolute_difference_as_percent_of_the_mean_size": 1.5, "mean_absolute_difference_in_changes_between_members_as_percent_of_their_mean_size": 12.1}, "r²SCAN-D4 against ωB97M-V": {"on_each_member's_sign": {"agree": 3, "disagree": 0}, "on_each_pair's_order": {"agree": 3, "disagree": 0}, "mean_difference": -0.15, "mean_absolute_difference_as_percent_of_the_mean_size": 4.4, "mean_absolute_difference_in_changes_between_members_as_percent_of_their_mean_size": 11.2}, "B2GP-PLYP-D3(BJ) against ωB97M-V": {"on_each_member's_sign": {"agree": 3, "disagree": 0}, "on_each_pair's_order": {"agree": 3, "disagree": 0}, "mean_difference": 0.00333, "mean_absolute_difference_as_percent_of_the_mean_size": 1.5, "mean_absolute_difference_in_changes_between_members_as_percent_of_their_mean_size": 12.1}, "CCSD(T) against ωB97M-V": {"on_each_member's_sign": {"agree": 3, "disagree": 0}, "on_each_pair's_order": {"agree": 3, "disagree": 0}, "mean_difference": 0.00333, "mean_absolute_difference_as_percent_of_the_mean_size": 1.7, "mean_absolute_difference_in_changes_between_members_as_percent_of_their_mean_size": 13.1}}}, {"quantity": "the threshold at 0 K of dissociative ionisation, in eV", "methods_and_checks": ["A threshold is the least energy that an electron has to bring for the parts at rest, with no barrier or resonance calculated, and a negative one means that the step gives out energy. Single points in PySCF, in a triple-zeta basis with diffuse functions (quadruple zeta for CCSD(T)), on ωB97X-D3(BJ) structures, with a shared spin–orbit shift and, unless the value is vertical, zero-point energy. A member may never have been made. Each ion has the lowest form that any start reached. Other isomers weren't searched for, and may lie lower. The check that follows covers only the members that are marked as within it. On 16 measured thresholds of dissociative ionisation (of halomethanes, three hydrides and three carbonyls), ωB97M-V is off by a mean of 0.25 eV (2.1%), which passes the limit of 3% that was set beforehand, as do its trends."], "members": [{"member": "e⁻ + SiMe3Br → SiMe2Br⁺ + CH3 + 2 e⁻", "ωB97M-V": 10.56, "PBE0-D3(BJ)": 10.5, "r²SCAN-D4": 10.37, "B2GP-PLYP-D3(BJ)": 10.48, "CCSD(T)": 10.64}, {"member": "e⁻ + GeMe3Br → GeMe2Br⁺ + CH3 + 2 e⁻", "ωB97M-V": 10.22, "PBE0-D3(BJ)": 10.14, "r²SCAN-D4": 10.04, "B2GP-PLYP-D3(BJ)": 10.17, "CCSD(T)": 10.32}, {"member": "e⁻ + SnMe3Br → SnMe2Br⁺ + CH3 + 2 e⁻", "ωB97M-V": 9.84, "PBE0-D3(BJ)": 9.72, "r²SCAN-D4": 9.6, "B2GP-PLYP-D3(BJ)": 9.73, "CCSD(T)": 9.88}], "agreement": {"margin": 0.05, "all methods": {"on_each_member's_sign": {"agree": 3, "disagree": 0}, "on_each_pair's_order": {"agree": 3, "disagree": 0}}, "PBE0-D3(BJ) against ωB97M-V": {"on_each_member's_sign": {"agree": 3, "disagree": 0}, "on_each_pair's_order": {"agree": 3, "disagree": 0}, "mean_difference": -0.0867, "mean_absolute_difference_as_percent_of_the_mean_size": 0.8, "mean_absolute_difference_in_changes_between_members_as_percent_of_their_mean_size": 8.3}, "r²SCAN-D4 against ωB97M-V": {"on_each_member's_sign": {"agree": 3, "disagree": 0}, "on_each_pair's_order": {"agree": 3, "disagree": 0}, "mean_difference": -0.203, "mean_absolute_difference_as_percent_of_the_mean_size": 2.0, "mean_absolute_difference_in_changes_between_members_as_percent_of_their_mean_size": 8.3}, "B2GP-PLYP-D3(BJ) against ωB97M-V": {"on_each_member's_sign": {"agree": 3, "disagree": 0}, "on_each_pair's_order": {"agree": 3, "disagree": 0}, "mean_difference": -0.08, "mean_absolute_difference_as_percent_of_the_mean_size": 0.8, "mean_absolute_difference_in_changes_between_members_as_percent_of_their_mean_size": 8.3}, "CCSD(T) against ωB97M-V": {"on_each_member's_sign": {"agree": 3, "disagree": 0}, "on_each_pair's_order": {"agree": 3, "disagree": 0}, "mean_difference": 0.0733, "mean_absolute_difference_as_percent_of_the_mean_size": 0.7, "mean_absolute_difference_in_changes_between_members_as_percent_of_their_mean_size": 8.3}}}, {"quantity": "the threshold at 0 K of dissociative attachment, with the electron on what remains, in eV", "methods_and_checks": ["A threshold is the least energy that an electron has to bring for the parts at rest, with no barrier or resonance calculated, and a negative one means that the step gives out energy. Single points in PySCF, in a triple-zeta basis with diffuse functions (quadruple zeta for CCSD(T)), on ωB97X-D3(BJ) structures, with a shared spin–orbit shift and, unless the value is vertical, zero-point energy. A member may never have been made. Each ion has the lowest form that any start reached. Other isomers weren't searched for, and may lie lower. Thresholds of attachment aren't checked against measurements."], "members": [{"member": "e⁻ + SiMe3Br → SiMe2Br⁻ + CH3", "ωB97M-V": 2.27, "PBE0-D3(BJ)": 2.27, "r²SCAN-D4": 2.16, "B2GP-PLYP-D3(BJ)": 2.26, "CCSD(T)": 2.22}, {"member": "e⁻ + GeMe3Br → GeMe2Br⁻ + CH3", "ωB97M-V": 1.24, "PBE0-D3(BJ)": 1.29, "r²SCAN-D4": 1.1, "B2GP-PLYP-D3(BJ)": 1.27, "CCSD(T)": 1.27}, {"member": "e⁻ + SnMe3Br → SnMe2Br⁻ + CH3", "ωB97M-V": 0.56, "PBE0-D3(BJ)": 0.56, "r²SCAN-D4": 0.35, "B2GP-PLYP-D3(BJ)": 0.48, "CCSD(T)": 0.52}], "agreement": {"margin": 0.05, "all methods": {"on_each_member's_sign": {"agree": 3, "disagree": 0}, "on_each_pair's_order": {"agree": 3, "disagree": 0}}, "PBE0-D3(BJ) against ωB97M-V": {"on_each_member's_sign": {"agree": 3, "disagree": 0}, "on_each_pair's_order": {"agree": 3, "disagree": 0}, "mean_difference": 0.0167, "mean_absolute_difference_as_percent_of_the_mean_size": 1.2, "mean_absolute_difference_in_changes_between_members_as_percent_of_their_mean_size": 2.9}, "r²SCAN-D4 against ωB97M-V": {"on_each_member's_sign": {"agree": 3, "disagree": 0}, "on_each_pair's_order": {"agree": 3, "disagree": 0}, "mean_difference": -0.153, "mean_absolute_difference_as_percent_of_the_mean_size": 11.3, "mean_absolute_difference_in_changes_between_members_as_percent_of_their_mean_size": 5.8}, "B2GP-PLYP-D3(BJ) against ωB97M-V": {"on_each_member's_sign": {"agree": 3, "disagree": 0}, "on_each_pair's_order": {"agree": 3, "disagree": 0}, "mean_difference": -0.02, "mean_absolute_difference_as_percent_of_the_mean_size": 2.9, "mean_absolute_difference_in_changes_between_members_as_percent_of_their_mean_size": 6.4}, "CCSD(T) against ωB97M-V": {"on_each_member's_sign": {"agree": 3, "disagree": 0}, "on_each_pair's_order": {"agree": 3, "disagree": 0}, "mean_difference": -0.02, "mean_absolute_difference_as_percent_of_the_mean_size": 2.9, "mean_absolute_difference_in_changes_between_members_as_percent_of_their_mean_size": 4.7}}}]}